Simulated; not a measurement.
{"formula": "Ta4SiC2", "space_group": "Cmcm", "property": "orbital make-up of the electronic states", "method": {"name": "r²SCAN, with Löwdin's projections of the states", "program": "our DFT code", "known_error": "In our tests on 61 crystals, our DFT code and VASP agreed within 0.05 eV on a centre and 1 point on a share nine times in ten, but another choice of orbitals often changes a share by 10 to 60% of itself, and typically moves a centre by 0.1 eV, or by 0.3 for an early metal's d and 0.7 for a metal's p."}, "notes": ["Our DFT code projects the states on free atoms' orbitals, made orthogonal by Löwdin's method, and our own script averages over energy, so counts and shares are approximate.", "A shell's centre is the mean energy of the middle 80% of its filled states, over all its element's atoms, and its marks are the means around their 10% and 90% points. Its count includes its share of the bonds, so a formally empty shell has one too.", "Energies are from the Fermi level, and states are counted down to −17 eV. A shell may have gaps between its marks, so its centre is a mean and needn't be a level. Weight in a distant band can pull a mark far out, and the centre too.", "Densities of states are of both spins, and are converged to about 5%, except beside narrow peaks and in dips. Those at the Fermi level are averaged over about 0.1 eV, so beside a steep edge they take in its tail.", "The rest of the states lies in shells that aren't named, such as most elements' outer s, or in no orbital, as between the atoms. Most metals' empty p shells aren't projected on, so their neighbours' counts and shares take in part of that weight.", "These states are calculated without spin–orbit coupling, which would split Ta 5d."], "values": {"filled_shells": {"Ta 5d": {"electrons_per_atom": 4.0, "centre_eV": -3.76, "lower_mark_eV": null, "upper_mark_eV": -0.9}, "Si 3p": {"electrons_per_atom": 2.9, "centre_eV": -4.37, "lower_mark_eV": -7.0, "upper_mark_eV": -2.3}, "C 2p": {"electrons_per_atom": 3.3, "centre_eV": -5.05, "lower_mark_eV": -7.0, "upper_mark_eV": -3.1}}, "states_at_the_fermi_level_per_eV_per_atom": 0.3, "mean_states_per_eV_per_atom_in_ranges_from_the_fermi_level": {"−1.5 to 0 eV": 0.31, "−0.3 to 0 eV": 0.25, "0 to 0.3 eV": 0.41, "0 to 1.5 eV": 0.46}, "shares_at_the_fermi_level_percent": {"Ta 5d": 81, "C 2p": 8, "Si 3p": 4, "the rest": 7}, "states_at_the_fermi_level_per_eV_per_atom_of_its_element": {"Ta 5d": 0.43, "Si 3p": 0.093, "C 2p": 0.082}}, "structure": {"cell": {"a": 3.283, "b": 10.399, "c": 11.01}, "sites": [["Ta", "4a", 0, 0, 0], ["Ta", "4c", 0, 0.4236, 0.25], ["Ta", "8f", 0, 0.2681, 0.6107], ["Si", "4c", 0, 0.1063, 0.25], ["C", "8f", 0, 0.363, 0.0622]], "relaxed_in": "r²SCAN", "starting_structure": "a calculated one from the Alexandria database"}, "ground_state": {"method": "r²SCAN", "program": "our DFT code", "energy_above_hull_meV_per_atom": 65, "magnetic_order": "none"}, "notes_on_the_results": {"notes": ["Part of Ta 5d lies far down, among the s bands, which pull its lower mark down to −8.7 eV, so that isn't given as a value.", "Within 1.5 eV of the Fermi level the density of states, per eV and atom and averaged over about 0.1 eV, is highest (0.52) at +0.95 eV. Within 1.5 eV of the Fermi level it is lowest (0.24) at −1.25 eV."]}, "run_times": {"this_property": ["Our DFT code, r²SCAN single point with density of states (14 atoms, 484 k-points, 2,646-point k-mesh for the density of states): 26 s on 16 vCPUs (AMD EPYC)."]}}